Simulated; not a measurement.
{"formula": "Pt5AgP2", "space_group": "Immm", "property": "orbital make-up of the electronic states", "method": {"name": "r²SCAN, with Löwdin's projections of the states", "program": "our DFT code", "known_error": "In our tests on 61 crystals, our DFT code and VASP agreed within 0.05 eV on a centre and 1 point on a share nine times in ten, but another choice of orbitals often changes a share by 10 to 60% of itself, and typically moves a centre by 0.1 eV, or by 0.3 for an early metal's d and 0.7 for a metal's p."}, "notes": ["Our DFT code projects the states on free atoms' orbitals, made orthogonal by Löwdin's method, and our own script averages over energy, so counts and shares are approximate.", "A shell's centre is the mean energy of the middle 80% of its filled states, over all its element's atoms, and its marks are the means around their 10% and 90% points. Its count includes its share of the bonds, so a formally empty shell has one too.", "Energies are from the Fermi level, and states are counted down to −12 eV, or −17 for P 3p. A shell may have gaps between its marks, so its centre is a mean and needn't be a level. Weight in a distant band can pull a mark far out, and the centre too.", "Densities of states are of both spins, and are converged to about 5%, except beside narrow peaks and in dips. Those at the Fermi level are averaged over about 0.1 eV, so beside a steep edge they take in its tail.", "The rest of the states lies in shells that aren't named, such as most elements' outer s, or in no orbital, as between the atoms. Most metals' empty p shells aren't projected on, so their neighbours' counts and shares take in part of that weight.", "These states are calculated without spin–orbit coupling, which would split Pt 5d."], "structure": {"cell": {"a": 3.692, "b": 6.847, "c": 10.053}, "sites": [["Pt", "2a", 0, 0, 0], ["Pt", "8l", 0, 0.2657, 0.3583], ["Ag", "2d", 0.5, 0, 0.5], ["P", "4i", 0, 0, 0.2289]], "relaxed_in": "r²SCAN", "starting_structure": "a calculated one from the Alexandria database"}, "values": {"filled_shells": {"Pt 5d": {"electrons_per_atom": 8.9, "centre_eV": -3.9, "lower_mark_eV": -6.6, "upper_mark_eV": -1.6}, "Ag 4d": {"electrons_per_atom": 9.8, "centre_eV": -4.27, "lower_mark_eV": -5.4, "upper_mark_eV": -2.8}, "P 3p": {"electrons_per_atom": 3.4, "centre_eV": -6.31, "lower_mark_eV": -8.4, "upper_mark_eV": -1.7}}, "states_at_the_fermi_level_per_eV_per_atom": 0.46, "mean_states_per_eV_per_atom_in_ranges_from_the_fermi_level": {"−1.5 to 0 eV": 0.45, "−0.3 to 0 eV": 0.35, "0 to 0.3 eV": 0.42, "0 to 1.5 eV": 0.39}, "shares_at_the_fermi_level_percent": {"Pt 5d": 56, "P 3p": 24, "Ag 4d": 1, "the rest": 19}, "states_at_the_fermi_level_per_eV_per_atom_of_its_element": {"Pt 5d": 0.41, "Ag 4d": 0.037, "P 3p": 0.43}}, "ground_state": {"method": "r²SCAN", "program": "our DFT code", "energy_above_hull_meV_per_atom": 86, "magnetic_order": "none"}, "notes_on_the_results": {"notes": ["Within 1.5 eV of the Fermi level the density of states, per eV and atom and averaged over about 0.1 eV, is highest (0.86) at −1.30 eV. Within 1.5 eV of the Fermi level it is lowest (0.25) at −0.45 eV."]}, "run_times": {"this_property": ["Our DFT code, r²SCAN single point with density of states (8 atoms, 11×11×11 k-mesh, 20×20×20 k-mesh for the density of states): 92 s on 16 vCPUs (Intel Xeon)."]}}